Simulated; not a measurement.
{"material": "amorphous SiO₂/largely crystalline HfO₂ with an oxide layer of 75% Be and 25% Sr", "family": "dipole layers between amorphous silica and largely crystalline hafnia", "design": {"dopant": "Be", "codopant": "Sr", "share": 25}, "added_cations_1e14_per_cm2": {"Be": 5.44, "Sr": 1.81}, "method": "Learned potentials made this structure. NEP89 quenched the two films, and PET-MAD relaxed them, and then, with every mass set to 25 u, melted the middle of the stack at 5000 K, held it at 3200 K for 4.5 ps, cooled it to 1400 K in 9 ps and then to 100 K, and relaxed it. r²SCAN at 500 eV (PAW, Γ point, dipole correction) then relaxed it for up to 12 steps, towards 0.12 eV/Å. Atoms tagged 0 stayed where the potentials put them, and those tagged 2 moved as one body. The undoped stacks' and crystalline oxides' values were calculated beforehand in the DFT code, with the same PAW files. A threshold shift is the vacuum step of a blank, which is the same stack with a layer of HfO₂, less this stack's.", "check_against_measurements": "This method missed its check: for six elements, differences between mean shifts were 0.32 V off, where 0.25 was allowed and predicting no change gives 0.44. That supports a large change's direction, and not its size. The other quantities are unchecked. No measured shift was compared for Be. Measured with Sr alone, in other stacks: the most negative of five caps of unknown dose (Kirsch et al., Applied Physics Letters, 2008), whose shifts were 0.25 to 0.6 V in size (Sivasubramani et al., VLSI Symposium 2007).", "limits": "There is no silicon channel, gate metal or fixed charge, and the layer was put at the interface by hand. The potentials have no explicit long-range electrostatics. PET-MAD's energies favour large dipoles more than r²SCAN's do, so it probably exaggerates differences between layers. The slab's free faces can set its gap. The melt's height is fixed by an assumed volume for each oxide, which the added thickness mostly repeats.", "note": "This is one small glass. Its step scatters from glass to glass by 0.6 to 1.2 V, depending on the layer, so only the mean of many is a prediction. A state's shares are as the DFT code divides it among the atoms, and another division would give other shares.", "zero_of_the_shifts": "The blank only adds HfO₂ to HfO₂, which should shift nothing, yet its vacuum step lies 0.26 ± 0.05 V from that of the stack with no layer, for an unknown cause. So the zero of these shifts is unsure by about that much, and those from the blank were mostly more negative than the measured ones.", "threshold_shift_of_all_cells_V": {"mean": -0.321, "standard_error": 0.072, "cells": 128, "mean_from_the_stack_with_no_layer": -0.056}, "r2SCAN": {"vacuum_step_hafnia_less_silica_eV": -0.5, "slab_gap_eV": 4.121, "highest_filled_state_shares": {"O": 0.93, "Si": 0.01, "Hf": 0.03, "Be": 0.03, "Sr": 0.01}, "lowest_empty_state_shares": {"O": 0.4, "Si": 0.0, "Hf": 0.6, "Be": 0.0, "Sr": 0.0}, "threshold_shift_V": -0.895, "largest_force_left_eV_per_angstrom": 0.05, "dopants": {"Be": {"effective_coordination_number": 3.3, "oxygen_bond_angstrom": 1.585, "share_of_its_oxygens_on_Si": 0.47, "share_of_its_oxygens_on_Hf": 0.53}, "Sr": {"effective_coordination_number": 4.83, "oxygen_bond_angstrom": 2.568, "share_of_its_oxygens_on_Si": 0.64, "share_of_its_oxygens_on_Hf": 0.36}}, "Si_O_Si_bridges": 42, "oxygens_on_one_Si": 12, "O_O_bonds": 0}, "structure_from_the_learned_potentials": {"cell_angstrom": [10.5, 10.5, 28.0], "elements": "O O Si O Si O O O O O Si Si O O O O O O O Si O O Si O O O O O Si O O O O Si O Si O Si O O Si O O O Si O O O Si O Si Si Si Si Si O O O O O O O O O Si Si Si Si O Si O Si O O O Hf O O O O O O O Hf Hf O O O O O Hf Hf O O O O O O Hf Hf O O Hf O Hf O O Hf Hf O Hf Hf O O Hf O Hf O O Hf O O O O O O Hf O Hf O O Hf O O O Hf O Hf Hf O O Hf Hf O O O O Be Be Sr Be Be Sr O O Be Be O O O", "tags": "1110110010000111110001001100101010111010100110110100000000110000011111112122121211122221112122111121111112211221122212222121222211221112112221121111111111111111", "positions_angstrom": [[0.793, 6.458, 12.335], [10.311, 3.725, 9.154], [2.112, 0.576, 9.459], [2.556, 7.418, 8.68], [0.046, 2.743, 10.407], [9.383, 2.567, 14.102], [2.048, 0.667, 7.853], [3.734, 3.728, 5.919], [1.478, 9.63, 9.8], [0.396, 8.59, 7.635], [4.088, 7.032, 8.33], [5.14, 9.681, 6.8], [4.251, 5.845, 7.242], [3.078, 9.589, 12.464], [7.899, 0.546, 12.788], [8.254, 4.406, 12.48], [0.281, 7.578, 10.108], [3.942, 4.294, 12.826], [7.866, 5.01, 7.53], [4.957, 4.532, 6.604], [5.914, 10.472, 8.002], [8.269, 10.454, 9.199], [1.022, 4.642, 8.493], [4.654, 8.32, 7.54], [6.689, 1.515, 10.583], [6.418, 8.781, 10.128], [7.579, 8.41, 7.831], [7.849, 2.363, 8.27], [9.664, 3.781, 13.075], [9.134, 9.117, 5.758], [0.193, 3.498, 11.836], [1.551, 3.405, 7.581], [7.225, 4.262, 9.927], [1.189, 8.236, 8.983], [4.927, 8.869, 14.41], [0.411, 6.132, 10.834], [5.042, 7.707, 12.177], [7.139, 3.821, 8.35], [3.425, 1.742, 12.705], [9.204, 5.132, 5.387], [4.424, 2.882, 13.34], [6.347, 9.361, 5.725], [3.873, 10.435, 6.127], [1.524, 5.324, 9.884], [4.408, 8.717, 15.906], [7.524, 7.031, 5.644], [7.025, 6.451, 11.36], [1.294, 1.769, 10.154], [2.306, 0.413, 6.269], [3.535, 0.607, 10.244], [7.704, 5.474, 5.982], [7.001, 9.549, 8.825], [0.225, 5.644, 5.775], [2.143, 3.384, 6.039], [7.676, 8.526, 6.206], [5.615, 3.677, 7.821], [6.231, 4.824, 5.575], [2.024, 1.841, 5.536], [4.928, 6.692, 9.664], [9.222, 1.874, 10.569], [0.423, 7.21, 5.319], [0.58, 5.734, 7.369], [1.295, 9.807, 5.604], [1.266, 4.502, 5.21], [0.193, 8.676, 6.044], [5.819, 7.429, 10.818], [7.952, 5.159, 11.055], [7.993, 1.478, 9.632], [9.397, 5.641, 10.58], [6.556, 1.128, 12.165], [5.326, 0.017, 12.17], [3.755, 0.416, 11.852], [9.152, 6.894, 20.955], [9.342, 1.709, 16.447], [7.402, 9.646, 22.728], [5.655, 8.357, 22.349], [5.55, 7.792, 16.645], [2.157, 4.374, 20.765], [0.421, 5.812, 19.151], [3.906, 1.964, 22.787], [4.795, 5.608, 14.854], [3.384, 0.851, 19.024], [4.425, 2.754, 15.024], [9.159, 3.115, 22.353], [0.404, 0.53, 21.254], [5.66, 4.365, 20.768], [0.408, 1.964, 22.782], [2.837, 8.36, 16.064], [1.829, 3.322, 16.159], [8.135, 0.12, 18.714], [9.153, 8.358, 22.347], [9.054, 5.396, 18.443], [3.9, 9.648, 22.723], [7.404, 7.206, 22.775], [4.397, 10.143, 16.748], [3.776, 3.304, 17.848], [5.462, 5.134, 17.283], [7.085, 5.823, 19.148], [7.404, 5.774, 21.249], [8.752, 0.408, 14.604], [1.127, 8.462, 18.552], [1.796, 0.622, 16.853], [5.455, 6.879, 18.416], [0.279, 0.645, 19.088], [10.324, 3.453, 15.874], [3.901, 7.208, 22.775], [3.904, 4.403, 22.721], [2.018, 2.272, 18.033], [2.152, 6.731, 18.699], [0.4, 9.649, 22.719], [3.903, 5.777, 21.249], [5.842, 3.768, 18.689], [6.913, 0.646, 15.419], [7.408, 1.962, 22.79], [3.905, 0.53, 21.261], [0.406, 4.404, 22.716], [3.63, 4.582, 16.146], [5.658, 9.616, 20.77], [2.155, 6.896, 20.951], [5.659, 3.112, 22.355], [2.157, 1.644, 20.967], [8.717, 8.831, 14.488], [5.654, 6.89, 20.958], [0.197, 3.183, 18.149], [2.152, 9.62, 20.765], [9.157, 4.369, 20.765], [2.157, 3.116, 22.351], [5.657, 1.641, 20.974], [2.704, 9.753, 18.158], [10.108, 9.484, 16.586], [9.155, 1.644, 20.969], [7.406, 0.527, 21.262], [3.96, 5.726, 19.196], [7.909, 3.506, 18.654], [2.406, 5.924, 14.392], [2.153, 8.36, 22.344], [9.238, 4.935, 16.573], [5.367, 1.324, 16.236], [0.403, 5.779, 21.243], [7.409, 4.402, 22.723], [9.148, 9.619, 20.768], [9.595, 9.175, 18.528], [9.091, 1.839, 18.428], [0.405, 7.208, 22.771], [6.082, 2.008, 17.853], [10.447, 4.751, 14.131], [3.81, 8.144, 18.706], [9.927, 8.411, 15.376], [0.874, 6.067, 13.894], [6.706, 7.107, 14.336], [4.475, 8.918, 12.937], [0.665, 10.5, 15.94], [0.757, 8.948, 12.754], [2.352, 6.002, 16.892], [8.849, 7.418, 18.133], [3.742, 5.508, 13.724], [2.012, 7.045, 15.547], [0.297, 0.137, 14.467], [0.552, 7.423, 14.903], [5.943, 2.424, 12.933]]}, "structure_after_r2SCAN": {"cell_angstrom": [10.5, 10.5, 28.0], "elements": "O O Si O Si O O O O O Si Si O O O O O O O Si O O Si O O O O O Si O O O O Si O Si O Si O O Si O O O Si O O O Si O Si Si Si Si Si O O O O O O O O O Si Si Si Si O Si O Si O O O Hf O O O O O O O Hf Hf O O O O O Hf Hf O O O O O O Hf Hf O O Hf O Hf O O Hf Hf O Hf Hf O O Hf O Hf O O Hf O O O O O O Hf O Hf O O Hf O O O Hf O Hf Hf O O Hf Hf O O O O Be Be Sr Be Be Sr O O Be Be O O O", "tags": "1110110010000111110001001100101010111010100110110100000000110000011111112122121211122221112122111121111112211221122212222121222211221112112221121111111111111111", "positions_angstrom": [[0.677, 6.47, 12.314], [10.308, 3.715, 9.139], [2.081, 0.578, 9.452], [2.556, 7.418, 8.68], [0.01, 2.744, 10.407], [9.27, 2.551, 14.053], [2.048, 0.667, 7.853], [3.734, 3.728, 5.919], [1.462, 9.628, 9.793], [0.396, 8.59, 7.635], [4.088, 7.032, 8.33], [5.14, 9.681, 6.8], [4.251, 5.845, 7.242], [2.98, 9.576, 12.37], [7.777, 0.616, 12.737], [8.207, 4.391, 12.426], [0.256, 7.572, 10.076], [3.728, 4.31, 12.712], [7.866, 5.01, 7.53], [4.957, 4.532, 6.604], [5.914, 10.472, 8.002], [8.264, 10.456, 9.209], [1.022, 4.642, 8.493], [4.654, 8.32, 7.54], [6.618, 1.523, 10.522], [6.408, 8.79, 10.123], [7.579, 8.41, 7.831], [7.849, 2.363, 8.27], [9.596, 3.766, 13.049], [9.134, 9.117, 5.758], [0.161, 3.504, 11.831], [1.551, 3.405, 7.581], [7.178, 4.273, 9.913], [1.189, 8.236, 8.983], [4.72, 8.88, 14.368], [0.357, 6.129, 10.809], [4.99, 7.722, 12.142], [7.139, 3.821, 8.35], [3.279, 1.732, 12.643], [9.204, 5.132, 5.387], [4.251, 2.916, 13.24], [6.347, 9.361, 5.725], [3.873, 10.435, 6.127], [1.503, 5.327, 9.886], [4.188, 8.745, 15.859], [7.524, 7.031, 5.644], [7.003, 6.468, 11.344], [1.236, 1.742, 10.157], [2.306, 0.413, 6.269], [3.514, 0.627, 10.197], [7.704, 5.474, 5.982], [7.001, 9.549, 8.825], [0.225, 5.644, 5.775], [2.143, 3.384, 6.039], [7.676, 8.526, 6.206], [5.615, 3.677, 7.821], [6.231, 4.824, 5.575], [2.024, 1.841, 5.536], [4.93, 6.688, 9.653], [9.169, 1.9, 10.581], [0.423, 7.21, 5.319], [0.58, 5.734, 7.369], [1.295, 9.807, 5.604], [1.266, 4.502, 5.21], [0.193, 8.676, 6.044], [5.801, 7.442, 10.808], [7.915, 5.172, 11.029], [7.959, 1.478, 9.634], [9.351, 5.64, 10.514], [6.434, 1.185, 12.111], [5.237, 0.05, 12.144], [3.673, 0.416, 11.808], [8.855, 6.804, 20.866], [9.097, 1.67, 16.373], [7.106, 9.557, 22.639], [5.358, 8.268, 22.259], [5.312, 7.816, 16.612], [1.86, 4.284, 20.676], [0.14, 5.752, 19.059], [3.61, 1.874, 22.698], [4.633, 5.588, 14.746], [3.113, 0.804, 18.954], [4.237, 2.782, 14.917], [8.862, 3.025, 22.264], [0.107, 0.44, 21.165], [5.364, 4.276, 20.679], [0.111, 1.874, 22.693], [2.62, 8.367, 16.001], [1.638, 3.316, 16.093], [7.843, 0.089, 18.623], [8.856, 8.269, 22.258], [8.77, 5.38, 18.355], [3.603, 9.558, 22.634], [7.107, 7.116, 22.686], [4.154, 10.171, 16.682], [3.587, 3.275, 17.743], [5.195, 5.157, 17.194], [6.786, 5.76, 19.069], [7.107, 5.685, 21.159], [8.556, 0.397, 14.574], [0.835, 8.409, 18.442], [1.539, 0.613, 16.795], [5.173, 6.874, 18.368], [-0.028, 0.53, 19.019], [10.131, 3.422, 15.845], [3.605, 7.118, 22.685], [3.608, 4.314, 22.631], [1.83, 2.259, 17.952], [1.863, 6.689, 18.627], [0.103, 9.56, 22.63], [3.606, 5.687, 21.159], [5.594, 3.766, 18.584], [6.668, 0.644, 15.3], [7.112, 1.872, 22.7], [3.608, 0.44, 21.171], [0.109, 4.315, 22.627], [3.433, 4.603, 16.042], [5.361, 9.527, 20.681], [1.858, 6.807, 20.861], [5.362, 3.022, 22.266], [1.86, 1.554, 20.877], [8.511, 8.819, 14.41], [5.357, 6.801, 20.869], [-0.022, 3.092, 18.057], [1.855, 9.53, 20.676], [8.86, 4.279, 20.676], [1.86, 3.026, 22.262], [5.361, 1.551, 20.884], [2.411, 9.712, 18.086], [9.845, 9.484, 16.5], [8.858, 1.555, 20.88], [7.109, 0.437, 21.172], [3.674, 5.69, 19.108], [7.672, 3.493, 18.538], [2.255, 5.94, 14.345], [1.856, 8.27, 22.255], [9.021, 4.903, 16.506], [5.139, 1.33, 16.134], [0.107, 5.689, 21.154], [7.112, 4.313, 22.634], [8.852, 9.53, 20.679], [9.306, 9.145, 18.436], [8.825, 1.796, 18.356], [0.108, 7.119, 22.681], [5.88, 2.017, 17.728], [10.333, 4.743, 14.118], [3.519, 8.118, 18.638], [9.722, 8.4, 15.296], [0.722, 6.067, 13.865], [6.522, 7.13, 14.343], [4.333, 8.889, 12.891], [0.421, 10.501, 15.886], [0.626, 8.983, 12.711], [2.135, 5.998, 16.82], [8.534, 7.39, 18.042], [3.568, 5.51, 13.637], [1.818, 7.044, 15.506], [0.109, 0.125, 14.404], [0.359, 7.413, 14.857], [5.78, 2.499, 12.812]]}, "run_times": ["melt and quench of 2 cells with the learned potential PET-MAD, 64 runs (160 atoms): 2,404 to 5,234 s each on 4 vCPUs (AMD EPYC, Intel Xeon).", "r²SCAN relaxation, 128 runs (160 atoms): 104 to 851 s each on 16 vCPUs (AMD EPYC, Intel Xeon).", "HSE06 single point, 4 runs (160 atoms): 372 to 573 s each on 16 vCPUs (AMD EPYC, Intel Xeon)."]}